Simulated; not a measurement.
{"formula": "AuSb2Xe2F12", "space_group": "P-1", "property": "magnetic ordering temperature, exchange couplings and magnons", "method": {"name": "r²SCAN+rVV10 fit to collinear orders' energies, with a classical Monte Carlo", "program": "The DFT code and UppASD 6.0.2", "known_error": "On insulators in our tests, it came within a quarter of the measured ordering temperature for 8 of 17, and was mostly too high."}, "notes": ["The couplings are from the energies of collinear orders, with the relaxed crystal held. 14 runs were made, in cells of up to 34 atoms. The k-meshes have 16 to 27 points.", "The Curie–Weiss temperature is much rougher than an ordering temperature, and can have the wrong sign where couplings compete.", "A coupling's neighbours are the number of such pairs that an atom of its first site has, on average.", "With the same couplings, quantum spins S would have mean-field and Curie–Weiss temperatures (S + 1)/S times as large as these classical ones.", "The values leave out spin–orbit coupling.", "The remaining notes are on the crystal's structure and ground state.", "Without a U, the gap in r²SCAN+rVV10 of a compound with moments on an open d shell can be several times too narrow.", "r²SCAN+rVV10 can choose the wrong magnetic order, or give one to a crystal that really has none."], "caution": "Some of these results are doubtful; see the notes after them.", "structure": {"cell": {"a": 5.111, "b": 7.622, "c": 7.81, "alpha": 93.03, "beta": 89.8, "gamma": 100.1}, "sites": [["Au", "1a", 0, 0, 0], ["Sb", "2i", 0.4495, 0.6965, 0.7503], ["Xe", "2i", 0.0561, 0.7994, 0.2724], ["F", "2i", 0.1405, 0.6531, 0.8851], ["F", "2i", 0.2215, 0.2347, 0.3573], ["F", "2i", 0.277, 0.5844, 0.5517], ["F", "2i", 0.3776, 0.1726, 0.0385], ["F", "2i", 0.3584, 0.9189, 0.7014], ["F", "2i", 0.4493, 0.5132, 0.1804]], "relaxed_in": "r²SCAN+rVV10", "starting_structure": "a calculated one from the Materials Project"}, "values": {"neel_temperature_K": 1.6, "mean_field_temperature_K": 4.2, "curie_weiss_temperature_K": -4.2, "model_keeps_the_order": true, "magnon_bandwidth_meV": 2.2, "fastest_magnon_speed_km_per_s": 1.5, "mean_spins_with_what_they_induce_μB": {"Au": 1.0}, "chief_couplings": [{"pair": "Au–Au", "distance_Å": 5.11, "neighbours": 2, "spins": "opposed", "J_meV": -0.42}, {"pair": "Au–Au", "distance_Å": 7.81, "neighbours": 2, "spins": "opposed", "J_meV": -0.13}]}, "ground_state": {"method": "r²SCAN+rVV10", "program": "dft", "energy_above_hull_meV_per_atom": 0, "magnetic_order": "antiferromagnetic"}, "notes_on_the_results": {"notes": ["They are fitted to E = −Σ J e·e over pairs of unit vectors, so a positive J favours parallel spins. There are 5 couplings, out to 9.3 Å, which take in those of longer bonds. Of the couplings, 3 are too small to tell from none, and taken as none. The fit misses the energies by 0.06 meV per spin, where those energies span 1.1 meV per spin. So large a misfit could hide weak couplings that matter, so the results are rough.", "All of one atom's couplings add up to: Au +1.10 meV. In such a sum each counts as positive where it favours this order. In the model, parallel spins lie 1.1 meV per spin above this order, with the structure held.", "In the model this order is stable against every small turn, so no spiral, canting or other order lies lower.", "In one direction its order has next to no stiffness, since its layers or chains are hardly coupled or since couplings cancel, and a lone layer or chain of such spins never quite orders. So the Monte Carlo's figure is only an estimate: the temperature at which the order spreads across the finite sample that was simulated, or across one of its layers. Whether and where the real crystal orders would depend on its anisotropy and on quantum fluctuations, which are left out.", "The magnons are from linear spin-wave theory without anisotropy. The long waves' speed in the slowest direction couldn't be settled.", "The remaining notes are on the crystal's structure and ground state.", "The crystal's relaxation moved far from the starting structure."]}, "run_times": {"this_property": ["r²SCAN+rVV10 single point, 14 runs (34 atoms, spin-polarised): from 12 s (18 k-points) to 19 s (3×3×3 k-mesh) on 16 vCPUs (AMD EPYC), summing to 3.4 min.", "UppASD, classical Heisenberg Monte Carlo temperature scan with the model's ground state and spin waves (2 spins and 4 couplings per cell, supercells of some thousands of spins): 27 s on 16 vCPUs (AMD EPYC).", "Together these used 62 vCPU-minutes."]}}